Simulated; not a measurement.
{"formula": "ErNiB4", "space_group": "Pbam", "property": "plasma frequency and Fermi velocity", "method": {"name": "r²SCAN", "program": "Our DFT code and BoltzTraP2 26.3.1", "known_error": "In our tests on 28 metals, its plasma frequencies missed the measured ones by 13% in the median and were mostly too high, most of all in the magnets Fe and FeSn, at 1.7 and 2.6 times the measured."}, "notes": ["BoltzTraP2 interpolated the bands from 1078 irreducible k-points. The sums over the Fermi surface are at 300 K, without spin–orbit coupling. The plasma frequency is Drude's, unscreened. All electrons are taken to have one mean free path λ, which isn't calculated. Correlations that make electrons heavier are left out.", "The remaining notes are on the crystal's structure and ground state.", "A real form can lie above another if it is made at high pressure or temperature. DFT can also misrank two forms, as r²SCAN puts rutile above anatase, and hcp Co above bcc.", "Er is calculated as trivalent, with its 4f electrons held in the core, so their moment and levels are left out. Its PAW file is pslibrary's, regenerated with an added f projector that was set by agreement with VASP."], "values": {"plasma_frequency_eV": 3.26, "rms_fermi_velocity_1e5_m_per_s": 3.72, "resistivity_times_mean_free_path_1e-16_ohm_m2": 18.3, "lowest_plasma_frequency_eV": 2.25, "highest_plasma_frequency_eV": 4.2, "resistivity_times_mean_free_path_along_best_axis_1e-16_ohm_m2": 11.4, "resistivity_times_mean_free_path_along_worst_axis_1e-16_ohm_m2": 34.9}, "structure": {"cell": {"a": 5.868, "b": 11.383, "c": 3.379}, "sites": [["Er", "4g", 0.1271, 0.1502, 0], ["Ni", "4g", 0.1335, 0.4117, 0], ["B", "4h", 0.0217, 0.6911, 0.5], ["B", "4h", 0.1133, 0.5471, 0.5], ["B", "4h", 0.1377, 0.9669, 0.5], ["B", "4h", 0.2153, 0.815, 0.5]], "relaxed_in": "r²SCAN", "starting_structure": "a calculated one from the Materials Project"}, "ground_state": {"method": "r²SCAN", "program": "our DFT code", "energy_above_hull_meV_per_atom": 37, "magnetic_order_without_4f_moments": "none"}, "notes_on_the_results": {"notes": ["The plasma frequency is 4.20 eV along c, 3.03 along a and 2.25 along b, with a root mean square of 3.26. On their own k-mesh, these sums have 0.28 states per eV and atom at the Fermi level.", "The resistivity times λ is 11.4 × 10⁻¹⁶ Ω m² along c, 20.8 along a and 34.9 along b, with a harmonic mean of 18.3.", "The remaining notes are on the crystal's structure and ground state.", "The crystal lies 37 meV per atom above another structure of this formula, a measured one (COD 1511732) in space group I4/mmm."]}, "run_times": {"this_property": ["Our DFT code, r²SCAN single point with band energies, 8 runs (24 atoms, 216 k-points): from 12 s (bands at 70 k-points) to 38 s (bands at 320 k-points) on 16 vCPUs, summing to 3.6 min.", "BoltzTraP2, band interpolation and Boltzmann transport, 4 runs (24 atoms): from 2 s (9 bands, 70 irreducible k-points) to 7 s (10 bands, 1,078 irreducible k-points) on 4 vCPUs (AMD EPYC), summing to 15 s.", "Together these used 58 vCPU-minutes."]}}